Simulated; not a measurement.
{"property": "capture of carriers at a defect's level", "host": "wurtzite ZnO", "formula": "ZnO", "space_group": "P6_3mc", "defect": "S on a site of O next to S on a site of O", "symbol": "S_O–S_O", "level": "(+2/+1)", "series": ["Capture at the levels of S_O–S_O in wurtzite ZnO", "Capture at the (+2/+1) level of S_O in wurtzite ZnO, alone and with a neighbouring defect"], "method": "Every value is calculated by DFT, and not measured, in our plane-wave PAW DFT code. Each is under its method's name: the screened hybrid HSE06; DD-r²SCAN, which is r²SCAN with a share of 1/ε∞ = 0.229 of unscreened exact exchange; the middle-range hybrid HISS; or plain r²SCAN, whose gap is too narrow. The cell has 140 sites, on r²SCAN's lattice, with one mean-value k-point and smooth cutoffs centred on 510 eV (HSE06 and HISS) and 540 eV (DD-r²SCAN and r²SCAN). Each charge's start came from a search of many sites, shapes and spins in r²SCAN and HSE06, on an earlier build. HSE06 relaxed those starts. To find two states that a downhill path joins, one charge's structure is then given the other charge and relaxed. Each method relaxed both states at those spins, and followed each along the line through the minima, with closed shells kept unpolarised. Lower electronic states were searched for at both minima's structures, and not at the other points. The points take a looser SCF tolerance than the default, which moved a test's energy by under 0.2 meV. Where the carrier leaves its orbital on the defect, the difference of the two curves is extended as a straight line. Levels have Kumagai and Oba's correction (Phys. Rev. B 89, 195205), and count from that method's own band edges. The ions beyond the cell are added, as a second vibration that a point charge displaces, to the relaxation energies, Huang–Rhys factors, light, barriers and cross-sections. Cross-sections follow Alkauskas, Yan and Van de Walle (Phys. Rev. B 90, 075202), on each method's anharmonic curves. All take HSE06's electron–phonon coupling with the bands within 26 meV of the edge, uncorrected for the cell's charge, and a point charge's Sommerfeld factor at HSE06's harmonic mean mass. That analysis is by our own code. There is no spin–orbit coupling, dispersion term, vibrational entropy or narrowing of the gap by vibrations.", "lab_check": {"result": "This kind missed most of the marks that were set before it was compared with measurements. Only its levels passed. The figures are HSE06's, mostly for Si, Ge and GaN, and no gate oxide or silicon nitride was checked.", "levels": "Passed in HSE06 and DD-r²SCAN, and missed in the other two. 55 of 57 were found, and missed by 0.13 eV on average (10% of the gap), and by up to 0.67. DD-r²SCAN's missed by 0.13, HISS's by 0.18 and r²SCAN's by 0.28. Differences within a host missed by 0.14 eV, which is 90% of their mean size, though those over 0.2 eV had the right sign in 93% of pairs. The only three in oxides (Ga₂O₃ and ZnO) were all about 0.4 eV too shallow (34 to 71% of their depth). HSE06's gaps of GaN and AlN are 8% too narrow, and the other hybrids' 5 to 16% too wide. Oxides' gaps may be further off.", "relaxation_energies": "Missed. 20 were too large by 0.17 eV on average (53% of the measured mean), as an offset and not a factor, and the other hybrids' were larger still. In GaN about 0.07 eV of that comes from how the measured ones are defined. Changes within a host were good to 28%, and those over 0.1 eV had the right sign in 96% of pairs. Ten phonon energies were 37% too low, largely as they leave out the ions beyond the cell.", "light": "Missed. All 16 energies were too low, by 0.45 eV on average (17%; DD-r²SCAN's missed by 12% and HISS's by 11%) and by up to 1.3 in ZnO, though changes over 0.2 eV within a host all had the right sign. Ten widths in GaN were within 11% on average, but their order was unreliable.", "cross_sections": "Missed badly. 30 of 44 got a value. The 16 that release under three times their relaxation energy were off by a median factor of 10, and by up to 10⁵. The other 14 were off by a median factor of about 6,000, and by up to 10¹⁰ or more, nearly all too low, as were all 7 at attractive centres.", "barriers": "Missed. The cross-sections' own had a value for only 11, which missed by 0.02 eV on average, or as much as their size. Of the 16 classical barriers on the curves, 8 were under 0.1 eV, and the rest were 0.12 to 2.3 eV. So a high barrier or a small cross-section here doesn't show that the real capture is slow."}, "known_error": "A random sample, of 69 levels of 25 defects, was repeated in HSE06 in a cell about twice as large, at one k-point. In gaps over 2 eV the levels moved by 0.3% of the gap on average, the relaxation energies by 1.5% of their mean and the barriers by 5% of theirs. In narrower gaps those were 1.3%, 7% and 27%, the last mostly in a few cases. Cross-sections typically moved under twofold, but at worst by over 10⁵ (in Ge). By the later, fuller set of those repeats, about one in nine distances between the minima, and one in seven Huang–Rhys factors, moved by 10% or more. Searching 26 crossings in all coordinates changed their barriers by about 20% of their mean, and lowered 5 by over 0.1 eV. In a small cell, VASP's HSE06 repeated 172 sums of the two relaxation energies to 0.3% of their mean in the wider gaps, and to 0.5% in the narrower. In one more it ended in another electronic state, and was 55% higher. A barrier that rests on an extended curve is rough. Searching 61 defects again, with three times the random moves, found a lower state at 7 of their 183 stable charges (4%).", "definitions": "Q is the mass-weighted distance along the straight line from the higher charge's minimum (x = 0) to the lower's (x = 1). A charge's relaxation energy is its energy at the other's structure above its own minimum. Its phonon energy is from the cell's curvature along Q about that minimum, and its Huang–Rhys factor counts the phonons in its relaxation. A barrier on the curves is the least classical energy at which the two states meet, with the carrier at its band's edge. Tunnelling or a crossing off the line can make a real activation energy far lower, and a repulsive centre's field adds to it. Marcus's is (released − λ)²/4λ, for the mean relaxation energy λ, where the two are within twofold. A capture is inverted if it releases more than the final charge's relaxation energy. Light's energies are vertical ones, between the level and that band's edge. They're given where they lie in the gap and both charges keep the carrier on the defect, and don't show that it glows. A width is at half height, for a Gaussian. It takes one vibration along the line for all those in the cell, and so is narrower than they would give wherever soft and stiff ones both take part. A cross-section is for direct capture by many phonons alone, into one final structure, and is the coefficient over √(3kT/m), with the density-of-states mass. It leaves out capture through excited or hydrogen-like states, other vibrations, Auger capture and light, so a real one can be far larger. The carrier is taken to be in its band, though many oxides trap holes by themselves. A host's atom between the sites, with an empty site beside it, has sometimes just swung aside by about 1 Å, with its bonds whole. A small v is a vacancy.", "notes_with_values_in_HSE06_unless_they_name_another_method": ["Some of these results are doubtful; see the notes after them."], "band_gap_eV": {"HSE06": 2.54, "DD-r²SCAN": 3.35, "HISS": 3.46, "r²SCAN": 1.26}, "level_above_valence_band_eV": {"HSE06": 0.71, "DD-r²SCAN": 1.04, "HISS": 1.22, "r²SCAN": -0.53}, "distance_between_the_minima_u½Å": {"HSE06": 4.97, "DD-r²SCAN": 4.97, "HISS": 4.79, "r²SCAN": 6.94}, "longest_move_of_an_atom_Å": {"HSE06": 0.43, "DD-r²SCAN": 0.43, "HISS": 0.42, "r²SCAN": 0.55}, "part_of_each_relaxation_energy_from_ions_beyond_the_cell_eV": 0.21, "states": [{"charge": 2, "net_spin_μB": 0, "structure_in_HSE06": "One S lies 0.57 Å from a 4-fold site of O, with 1 S at 2.12 Å and 4 Zn at 2.35 to 2.79 Å. One S lies 0.56 Å from a 4-fold site of O, with 1 S at 2.12 Å and 4 Zn at 2.34 to 2.79 Å. Those two atoms are 2.12 Å apart. Of the host's other atoms, these have drawn together: Zn–Zn from 3.21 to 2.65 Å.", "relaxation_is_a_rough_one_from_an_extended_curve_in": "r²SCAN", "relaxation_energy_eV": {"HSE06": 1.44, "DD-r²SCAN": 1.54, "HISS": 1.86, "r²SCAN": 1.36}, "phonon_energy_meV": {"HSE06": 42, "DD-r²SCAN": 42, "HISS": 46, "r²SCAN": 33}, "Huang_Rhys_factor": {"HSE06": 33.0, "DD-r²SCAN": 34.0, "HISS": 39.0, "r²SCAN": 38.0}}, {"charge": 1, "net_spin_μB": 1, "structure_in_HSE06": "One S lies on a 4-fold site of O, with 4 Zn at 2.28 to 2.34 Å. One S lies on a 4-fold site of O, with 4 Zn at 2.28 to 2.34 Å. Those two atoms are 2.96 Å apart.", "relaxation_is_a_rough_one_from_an_extended_curve_in": "HSE06, DD-r²SCAN, HISS and r²SCAN", "relaxation_energy_eV": {"HSE06": 1.96, "DD-r²SCAN": 2.1, "HISS": 2.22, "r²SCAN": 1.9}, "phonon_energy_meV": {"HSE06": 23, "DD-r²SCAN": 23, "HISS": 25, "r²SCAN": 18}, "Huang_Rhys_factor": {"HSE06": 80.0, "DD-r²SCAN": 83.0, "HISS": 82.0, "r²SCAN": 96.0}}], "electron_capture": {"reaction": "S_O–S_O(+2) + e⁻ → S_O–S_O(+1)", "centre": "attractive", "energy_released_eV": {"HSE06": 1.84, "DD-r²SCAN": 2.31, "HISS": 2.25, "r²SCAN": 1.79}, "barrier_rests_on_an_extended_curve_in": "HSE06, DD-r²SCAN, HISS and r²SCAN", "barrier_on_the_curves_eV": {"HSE06": 0.0, "DD-r²SCAN": "0.0 to 0.1, by where the extension begins", "HISS": 0.0, "r²SCAN": 0.0}, "Marcus's_barrier_eV": {"HSE06": 0.0, "DD-r²SCAN": 0.03, "HISS": 0.01, "r²SCAN": 0.0}, "no_cross_section": "No usable electron–phonon coupling was obtained."}, "hole_capture": {"reaction": "S_O–S_O(+1) + h⁺ → S_O–S_O(+2)", "centre": "repulsive", "energy_released_eV": {"HSE06": 0.71, "DD-r²SCAN": 1.04, "HISS": 1.22, "r²SCAN": -0.53}, "Marcus's_barrier_eV": {"HSE06": 0.15, "DD-r²SCAN": 0.08, "HISS": 0.08, "r²SCAN": 0.72}, "no_cross_section": "No usable electron–phonon coupling was obtained."}, "agreement_between_methods": {"the_level_lies": {"in the gap's lower half": "HSE06, DD-r²SCAN and HISS", "outside the gap": "r²SCAN"}, "the_lower_barrier_on_the_curves_is": {"the electron's": "HSE06, HISS and r²SCAN"}, "the_electron's_capture_is": {"not inverted": "HSE06 and r²SCAN", "inverted": "DD-r²SCAN and HISS"}, "the_hole's_capture_is": {"not inverted": "HSE06, DD-r²SCAN, HISS and r²SCAN"}, "range_of_λ_among_the_hybrids_as_percent_of_its_mean": 18}, "atoms_in_HSE06": {"orbital_that_takes_the_carrier": "By Löwdin's projections at x = 0.5 and one k-point, which can make like atoms differ, it has 38% on S1 (mostly p) and 38% on S2 (mostly p), and 3% on the half of the atoms that is furthest from the defect.", "bonds_and_near_distances_that_change_most_Å_from_+2_to_+1": ["S1–S2 2.119 → 2.961", "Zn7–S1 2.794 → 2.339", "Zn6–S2 2.787 → 2.339", "Zn5–Zn8 2.647 → 2.854", "Zn5–S2 2.380 → 2.275", "Zn5–S1 2.381 → 2.277"], "columns": "atom | place at x = 0, in Å from the defect's middle | move to x = 1, in Å | moments at x = 0 and 1, in μB | Bader charges likewise", "nearest_atoms": ["S1 | 1.06 0.00 0.00 | 0.42 -0.04 0.03 | 0.00 0.33 | -0.55 -0.79", "S2 | -1.06 0.00 0.00 | -0.42 -0.04 0.03 | 0.00 0.33 | -0.55 -0.80", "Zn1 | -1.58 2.13 0.82 | -0.01 -0.04 0.00 | 0.00 0.01 | 1.25 1.24", "Zn2 | 1.58 2.13 0.82 | 0.02 -0.04 0.00 | 0.00 0.01 | 1.25 1.24", "Zn3 | 1.58 -0.07 -2.31 | 0.01 0.00 0.04 | 0.00 0.01 | 1.25 1.25", "Zn4 | -1.58 -0.07 -2.31 | -0.01 0.00 0.05 | 0.00 0.01 | 1.25 1.25", "Zn5 | 0.00 -1.74 1.23 | 0.00 0.29 -0.20 | 0.00 0.04 | 1.19 1.15", "Zn6 | -3.45 -1.19 0.81 | 0.04 0.05 -0.03 | 0.00 0.05 | 1.26 1.24", "Zn7 | 3.46 -1.19 0.81 | -0.05 0.05 -0.03 | 0.00 0.05 | 1.26 1.24", "Zn8 | 0.00 -3.03 3.54 | 0.00 0.05 -0.10 | 0.00 0.00 | 1.29 1.30"]}, "curves_in_HSE06": {"columns": "x | Q in u½Å | the cell's energy in eV above its own minimum, of S_O–S_O(+2) | of S_O–S_O(+1). Brackets mark a point that the curve leaves out, as one charge's electrons are changing their state there or before it, and a dash one that wasn't obtained.", "points": ["-0.51 | -2.56 | 2.671 | –", "-0.41 | -2.04 | 1.453 | –", "-0.29 | -1.46 | 0.624 | –", "-0.22 | -1.10 | 0.318 | (2.253)", "0.00 | 0.00 | 0.000 | (1.697)", "0.25 | 1.24 | 0.216 | 0.915", "0.50 | 2.48 | 0.617 | 0.376", "0.75 | 3.73 | 0.983 | 0.090", "1.00 | 4.97 | 1.235 | 0.000", "1.31 | 6.50 | (1.500) | 0.155", "1.59 | 7.92 | (1.965) | 0.659", "1.83 | 9.07 | (2.719) | 1.464", "2.04 | 10.12 | – | 2.667"]}, "host_crystal": {"primitive_cell_Å": ["3.2354 0.0000 0.0000", "-1.6177 2.8020 0.0000", "0.0000 0.0000 5.2115"], "supercell_matrix": [[2, 4, -1], [1, -3, -1], [-4, -3, -1]], "nearest_image_Å": 12.4, "means_over_directions_in_r²SCAN": {"optical_permittivity": 4.36, "static_permittivity": 9.08, "mean_longitudinal_optical_phonon_meV": 70}, "masses_of_one_band_and_valley_in_HSE06": {"electron": {"density_of_states": 0.25, "harmonic_mean": 0.25}, "hole": {"density_of_states": 1.7, "harmonic_mean": 0.7}}}, "notes_on_the_results": {"notes_with_values_in_HSE06_unless_they_name_another_method": ["At the other charge's structure S_O–S_O(+2) has a lower electronic state than the one whose values are given: by 0.07 eV in DD-r²SCAN (net spin 2 μB).", "S_O–S_O(+1) is never the lowest charge (a negative U), by at least 0.12 eV: +2 and 0 are equal at 0.58 eV from the valence band's edge.", "In r²SCAN the level lies outside the gap, so one of the two charges would give up its carrier to a band."]}, "run_times": ["HSE06 relaxation and search for lower electronic states in our DFT code, 3 runs (140 atoms): 18 to 26 s each on one H100.", "HSE06 in our DFT code: both charges' relaxations, the points of both curves, and the searches for lower electronic states (140 atoms): 169 s on one H100.", "HSE06 relaxation of the perfect supercell, and band edges in the primitive cell, in our DFT code (140 atoms): 13 s on one H200.", "HSE06 electron–phonon couplings with the band edges in our DFT code (140 atoms): 48 s on one H100.", "DD-r²SCAN in our DFT code: both charges' relaxations, the points of both curves, and the searches for lower electronic states (140 atoms): 217 s on one H100.", "DD-r²SCAN relaxation of the perfect supercell, and band edges in the primitive cell, in our DFT code (140 atoms): 17 s on one H200.", "HISS in our DFT code: both charges' relaxations, the points of both curves, and the searches for lower electronic states (140 atoms): 238 s on one H100.", "HISS relaxation of the perfect supercell, and band edges in the primitive cell, in our DFT code (140 atoms): 26 s on one H200.", "r²SCAN in our DFT code: both charges' relaxations, the points of both curves, and the searches for lower electronic states (140 atoms): 1,089 s on 32 vCPUs (Intel Xeon Platinum 8488C).", "r²SCAN relaxation of the perfect supercell, and band edges in the primitive cell, in our DFT code (140 atoms): 12 s on 32 vCPUs (AMD EPYC)."]}